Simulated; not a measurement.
{"material": "amorphous SiO₂/largely crystalline HfO₂ with an oxide layer of 75% Tl and 25% Ti", "family": "dipole layers between amorphous silica and largely crystalline hafnia", "design": {"dopant": "Tl", "codopant": "Ti", "share": 25}, "added_cations_1e14_per_cm2": {"Ti": 1.81, "Tl": 5.44}, "method": "Learned potentials made this structure. NEP89 quenched the two films, and PET-MAD relaxed them, and then, with every mass set to 25 u, melted the middle of the stack at 5000 K, held it at 3200 K for 4.5 ps, cooled it to 1400 K in 9 ps and then to 100 K, and relaxed it. r²SCAN at 500 eV (PAW, Γ point, dipole correction) then relaxed it for up to 12 steps, towards 0.12 eV/Å. Atoms tagged 0 stayed where the potentials put them, and those tagged 2 moved as one body. The undoped stacks' and crystalline oxides' values were calculated beforehand in the DFT code, with the same PAW files. A threshold shift is the vacuum step of a blank, which is the same stack with a layer of HfO₂, less this stack's.", "check_against_measurements": "This method missed its check: for six elements, differences between mean shifts were 0.32 V off, where 0.25 was allowed and predicting no change gives 0.44. That supports a large change's direction, and not its size. The other quantities are unchecked. Measured with Ti alone, in other stacks: about +0.25 V for 1 nm of its oxide (Maeng et al., Applied Physics Letters 96, 082905, 2010). No measured shift was compared for Tl.", "limits": "There is no silicon channel, gate metal or fixed charge, and the layer was put at the interface by hand. The potentials have no explicit long-range electrostatics. PET-MAD's energies favour large dipoles more than r²SCAN's do, so it probably exaggerates differences between layers. The slab's free faces can set its gap. The melt's height is fixed by an assumed volume for each oxide, which the added thickness mostly repeats.", "note": "This is one small glass. Its step scatters from glass to glass by 0.6 to 1.2 V, depending on the layer, so only the mean of many is a prediction. A state's shares are as the DFT code divides it among the atoms, and another division would give other shares.", "zero_of_the_shifts": "The blank only adds HfO₂ to HfO₂, which should shift nothing, yet its vacuum step lies 0.26 ± 0.05 V from that of the stack with no layer, for an unknown cause. So the zero of these shifts is unsure by about that much, and those from the blank were mostly more negative than the measured ones.", "threshold_shift_of_all_cells_V": {"mean": -0.962, "standard_error": 0.072, "cells": 125, "mean_from_the_stack_with_no_layer": -0.69}, "r2SCAN": {"vacuum_step_hafnia_less_silica_eV": -0.955, "slab_gap_eV": 2.318, "highest_filled_state_shares": {"Si": 0.0, "O": 0.57, "Hf": 0.04, "Tl": 0.38, "Ti": 0.0}, "lowest_empty_state_shares": {"Si": 0.0, "O": 0.24, "Hf": 0.04, "Tl": 0.01, "Ti": 0.72}, "threshold_shift_V": -0.438, "largest_force_left_eV_per_angstrom": 0.098, "dopants": {"Ti": {"effective_coordination_number": 4.51, "oxygen_bond_angstrom": 1.888, "share_of_its_oxygens_on_Si": 0.0, "share_of_its_oxygens_on_Hf": 0.88}, "Tl": {"effective_coordination_number": 2.63, "oxygen_bond_angstrom": 2.515, "share_of_its_oxygens_on_Si": 0.36, "share_of_its_oxygens_on_Hf": 0.71}}, "Si_O_Si_bridges": 46, "oxygens_on_one_Si": 4, "O_O_bonds": 0}, "structure_from_the_learned_potentials": {"cell_angstrom": [10.5, 10.5, 29.0], "elements": "Si O O O O O O O O O Si Si O Si O O O O O Si O O Si Si Si O O Si O O O O O Si Si Si Si O O O Si O Si O O Si O Si O O O O O O O Si Si O O Si O Si Si O O Si O O O O O Si Hf Hf O Hf Hf O O O Hf O Hf O O O O O O O O O O O Hf Hf O O O O O O O O O O O Hf O O O Hf O Hf Hf O Hf O O Hf O Hf Hf O O Hf O O Hf O O Hf Hf O Hf O O O Hf O Hf O O Hf O O Tl Ti Tl O O Tl Tl O Ti O O Tl Tl", "tags": "010010000000111110100001100110100011110101010110101010110010011000011110111212122212222222211122112221121221121212111212122211122111212111121221111111111111111", "positions_angstrom": [[1.001, 0.464, 6.266], [0.671, 9.138, 9.906], [0.733, 9.462, 5.639], [10.414, 1.648, 5.924], [1.532, 8.701, 14.47], [9.079, 9.995, 8.603], [3.467, 5.588, 7.478], [7.79, 6.24, 5.278], [2.524, 7.428, 5.653], [0.857, 7.606, 7.591], [3.625, 1.691, 6.729], [9.263, 5.832, 5.86], [8.772, 1.484, 12.373], [3.928, 9.216, 11.309], [6.15, 1.61, 12.319], [5.332, 4.632, 10.83], [7.088, 6.493, 11.706], [1.061, 4.887, 7.827], [0.234, 10.312, 12.664], [0.24, 6.236, 8.22], [2.949, 3.075, 7.216], [9.174, 3.035, 7.957], [0.988, 7.881, 5.988], [6.885, 4.976, 11.097], [3.732, 4.321, 11.101], [4.939, 6.402, 5.33], [7.831, 2.153, 5.9], [10.37, 1.24, 11.953], [0.56, 6.564, 9.839], [4.55, 7.909, 7.41], [4.818, 1.657, 10.137], [6.599, 3.22, 7.957], [0.977, 0.293, 7.872], [2.572, 4.368, 8.09], [7.537, 2.292, 11.751], [0.056, 10.416, 9.167], [1.058, 7.853, 10.767], [7.383, 8.957, 10.468], [10.41, 6.859, 5.268], [5.188, 8.361, 11.964], [3.802, 6.824, 6.445], [7.755, 2.287, 10.137], [9.294, 2.764, 6.334], [7.802, 4.804, 9.738], [5.089, 1.95, 6.062], [6.376, 7.779, 10.994], [2.99, 4.118, 9.642], [7.906, 3.385, 8.935], [2.626, 8.246, 11.247], [3.947, 0.714, 7.963], [3.868, 0.156, 12.114], [9.305, 6.053, 7.485], [10.441, 1.048, 10.309], [6.349, 5.993, 7.44], [2.982, 5.408, 11.975], [4.616, 1.582, 11.732], [7.565, 9.588, 8.934], [6.233, 4.165, 5.503], [0.303, 7.751, 12.215], [6.339, 5.727, 5.833], [6.504, 0.295, 8.708], [4.957, 0.431, 9.125], [0.274, 8.89, 13.415], [2.498, 0.951, 5.818], [7.126, 8.416, 7.915], [6.422, 2.822, 6.37], [9.533, 4.225, 5.608], [7.465, 3.884, 12.174], [5.658, 7.12, 9.704], [0.768, 2.421, 12.44], [4.43, 9.568, 9.816], [5.906, 7.376, 8.145], [1.88, 2.999, 19.679], [0.345, 5.384, 17.829], [10.473, 3.855, 19.826], [8.777, 7.051, 23.303], [1.868, 8.059, 19.56], [1.773, 8.305, 21.719], [2.035, 6.667, 17.937], [1.776, 0.33, 21.914], [3.526, 9.717, 22.203], [5.275, 8.305, 21.721], [5.352, 8.069, 19.558], [0.029, 5.901, 23.727], [3.526, 3.094, 23.674], [8.776, 5.578, 21.917], [0.026, 8.341, 23.676], [5.274, 3.054, 21.718], [7.022, 3.093, 23.673], [7.025, 8.343, 23.678], [3.527, 0.654, 23.727], [7.174, 6.1, 16.16], [5.116, 9.498, 18.111], [0.097, 6.6, 16.255], [3.526, 4.466, 22.203], [0.026, 9.716, 22.205], [5.22, 1.476, 17.974], [9.585, 8.692, 14.534], [0.026, 3.092, 23.672], [7.025, 0.654, 23.732], [1.776, 3.056, 21.718], [7.07, 9.398, 19.947], [8.96, 5.912, 18.395], [3.526, 5.903, 23.73], [5.138, 4.196, 17.996], [8.775, 8.305, 21.721], [5.278, 0.33, 21.913], [0.349, 8.542, 16.147], [7.853, 3.539, 17.753], [5.275, 5.58, 21.914], [2.126, 4.137, 18.068], [7.025, 9.716, 22.207], [0.091, 0.372, 16.491], [1.777, 7.05, 23.301], [6.836, 0.254, 18.398], [8.971, 1.022, 18.779], [8.945, 7.669, 19.571], [8.775, 0.329, 21.918], [1.739, 9.353, 17.885], [5.276, 1.801, 23.301], [6.954, 4.254, 20.083], [8.776, 1.801, 23.303], [5.275, 7.051, 23.303], [7.024, 5.904, 23.727], [2.815, 1.425, 16.618], [3.48, 0.259, 18.306], [6.896, 1.725, 19.883], [0.026, 0.653, 23.728], [1.777, 1.802, 23.301], [3.405, 9.531, 20.024], [9.485, 8.768, 17.861], [8.509, 2.979, 19.501], [7.024, 4.467, 22.202], [0.097, 9.469, 20.065], [0.027, 4.466, 22.202], [5.153, 6.749, 17.964], [3.577, 4.244, 20.132], [7.052, 6.923, 19.552], [6.957, 5.449, 17.953], [1.778, 5.58, 21.911], [3.636, 5.569, 18.522], [3.522, 8.344, 23.673], [8.775, 3.055, 21.719], [5.278, 2.881, 19.566], [7.431, 0.008, 16.593], [3.49, 1.718, 19.721], [4.921, 2.705, 15.825], [10.321, 10.395, 18.467], [8.384, 1.84, 15.455], [3.585, 6.966, 19.986], [1.114, 1.421, 18.624], [6.614, 8.501, 15.382], [8.783, 5.57, 14.576], [3.776, 2.922, 12.04], [1.07, 1.918, 16.781], [0.175, 3.506, 16.666], [0.268, 6.808, 19.757], [3.542, 6.803, 13.866], [1.353, 4.217, 13.634]]}, "structure_after_r2SCAN": {"cell_angstrom": [10.5, 10.5, 29.0], "elements": "Si O O O O O O O O O Si Si O Si O O O O O Si O O Si Si Si O O Si O O O O O Si Si Si Si O O O Si O Si O O Si O Si O O O O O O O Si Si O O Si O Si Si O O Si O O O O O Si Hf Hf O Hf Hf O O O Hf O Hf O O O O O O O O O O O Hf Hf O O O O O O O O O O O Hf O O O Hf O Hf Hf O Hf O O Hf O Hf Hf O O Hf O O Hf O O Hf Hf O Hf O O O Hf O Hf O O Hf O O Tl Ti Tl O O Tl Tl O Ti O O Tl Tl", "tags": "010010000000111110100001100110100011110101010110101010110010011000011110111212122212222222211122112221121221121212111212122211122111212111121221111111111111111", "positions_angstrom": [[1.001, 0.464, 6.266], [0.728, 9.173, 9.86], [0.733, 9.462, 5.639], [10.414, 1.648, 5.924], [1.779, 8.773, 14.284], [9.079, 9.995, 8.603], [3.467, 5.588, 7.478], [7.79, 6.24, 5.278], [2.524, 7.428, 5.653], [0.857, 7.606, 7.591], [3.625, 1.691, 6.729], [9.263, 5.832, 5.86], [8.788, 1.428, 12.327], [3.934, 9.175, 11.278], [6.16, 1.553, 12.291], [5.295, 4.638, 10.875], [7.082, 6.468, 11.698], [1.061, 4.887, 7.827], [0.494, 10.53, 12.604], [0.24, 6.236, 8.22], [2.949, 3.075, 7.216], [9.174, 3.035, 7.957], [0.988, 7.881, 5.988], [6.865, 4.949, 11.102], [3.706, 4.28, 11.116], [4.939, 6.402, 5.33], [7.831, 2.153, 5.9], [10.39, 1.358, 11.862], [0.532, 6.587, 9.835], [4.55, 7.909, 7.41], [4.816, 1.643, 10.128], [6.599, 3.22, 7.957], [0.977, 0.293, 7.872], [2.572, 4.368, 8.09], [7.545, 2.256, 11.735], [0.054, 10.426, 9.149], [1.064, 7.885, 10.73], [7.383, 8.944, 10.465], [10.41, 6.859, 5.268], [5.183, 8.324, 11.951], [3.802, 6.824, 6.445], [7.751, 2.275, 10.121], [9.294, 2.764, 6.334], [7.774, 4.798, 9.739], [5.089, 1.95, 6.062], [6.383, 7.758, 10.989], [2.982, 4.121, 9.648], [7.906, 3.385, 8.935], [2.656, 8.185, 11.177], [3.947, 0.714, 7.963], [3.864, 0.112, 12.083], [9.305, 6.053, 7.485], [10.432, 1.093, 10.24], [6.349, 5.993, 7.44], [2.926, 5.279, 12.08], [4.626, 1.529, 11.716], [7.565, 9.588, 8.934], [6.233, 4.165, 5.503], [0.303, 7.93, 12.163], [6.339, 5.727, 5.833], [6.504, 0.295, 8.708], [4.958, 0.42, 9.117], [0.466, 9.089, 13.333], [2.498, 0.951, 5.818], [7.126, 8.416, 7.915], [6.422, 2.822, 6.37], [9.533, 4.225, 5.608], [7.438, 3.842, 12.164], [5.661, 7.106, 9.699], [0.617, 2.704, 12.191], [4.452, 9.547, 9.798], [5.906, 7.376, 8.145], [1.992, 3.384, 19.287], [0.353, 5.676, 17.573], [10.58, 4.26, 19.471], [8.858, 7.447, 22.892], [1.926, 8.502, 19.196], [1.854, 8.701, 21.308], [2.034, 7.181, 17.426], [1.857, 0.727, 21.502], [3.606, 10.113, 21.791], [5.356, 8.701, 21.31], [5.417, 8.49, 19.134], [0.11, 6.297, 23.315], [3.606, 3.49, 23.263], [8.857, 5.975, 21.506], [0.107, 8.737, 23.264], [5.355, 3.451, 21.306], [7.102, 3.489, 23.262], [7.106, 8.74, 23.267], [3.608, 1.05, 23.316], [7.285, 6.375, 15.728], [5.218, 9.938, 17.721], [0.129, 6.666, 15.873], [3.607, 4.862, 21.791], [0.107, 10.112, 21.794], [5.326, 1.914, 17.586], [9.837, 8.96, 14.489], [0.107, 3.489, 23.26], [7.106, 1.05, 23.321], [1.857, 3.452, 21.306], [7.173, 9.797, 19.537], [8.98, 6.21, 18.104], [3.607, 6.3, 23.318], [5.154, 4.64, 17.584], [8.856, 8.702, 21.31], [5.358, 0.726, 21.502], [0.708, 8.532, 16.031], [7.764, 3.862, 17.381], [5.356, 5.976, 21.503], [2.196, 4.55, 17.661], [7.106, 10.112, 21.796], [0.19, 0.881, 16.14], [1.858, 7.447, 22.89], [6.929, 0.688, 18.018], [9.094, 1.431, 18.428], [9.016, 8.044, 19.192], [8.856, 0.725, 21.507], [1.838, 9.754, 17.504], [5.357, 2.197, 22.89], [7.029, 4.666, 19.685], [8.856, 2.198, 22.891], [5.356, 7.447, 22.892], [7.105, 6.3, 23.316], [2.935, 1.835, 16.284], [3.579, 0.703, 17.918], [6.998, 2.132, 19.512], [0.107, 1.05, 23.317], [1.858, 2.199, 22.889], [3.49, 9.932, 19.626], [9.659, 9.06, 17.453], [8.594, 3.391, 19.094], [7.105, 4.863, 21.791], [0.173, 9.854, 19.653], [0.108, 4.863, 21.79], [5.194, 7.181, 17.532], [3.65, 4.676, 19.709], [7.104, 7.354, 19.108], [6.981, 5.858, 17.521], [1.859, 5.977, 21.5], [3.666, 6.013, 18.078], [3.603, 8.74, 23.261], [8.856, 3.451, 21.308], [5.389, 3.318, 19.156], [7.599, 0.514, 16.23], [3.616, 2.144, 19.347], [5.009, 3.126, 15.458], [10.404, 10.79, 18.002], [8.446, 2.573, 15.268], [3.624, 7.372, 19.55], [1.262, 1.764, 18.281], [7.262, 9.168, 14.754], [8.926, 5.888, 14.142], [3.756, 2.854, 12.026], [1.161, 2.352, 16.43], [0.033, 3.804, 16.619], [0.359, 7.173, 19.359], [3.734, 6.78, 13.901], [1.735, 3.834, 13.698]]}, "run_times": ["melt and quench of 2 cells with the learned potential PET-MAD, 64 runs (159 atoms): 1,997 to 5,311 s each on 4 vCPUs (AMD EPYC, Intel Xeon).", "r²SCAN relaxation, 125 runs (159 atoms): 112 to 1,273 s each on 16 vCPUs (AMD EPYC, Intel Xeon).", "HSE06 single point, 4 runs (159 atoms): 459 to 720 s each on 16 vCPUs (AMD EPYC)."]}